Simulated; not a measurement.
{"formula": "Sc2FeGeSi", "space_group": "C2/m", "property": "band gap", "method": {"name": "HSE06, without phonons or spin–orbit coupling", "program": "dft", "known_error": "In our tests HSE06 closed several narrow gaps, of up to 0.3 eV, and an optical one of 0.75 eV. A zero can also be false where the real crystal has a lower symmetry."}, "notes": ["The remaining notes are on the crystal's structure and ground state.", "r²SCAN puts the magnetic metals Cr, Fe and Co too low in energy beside many of their compounds, so one that has been made can seem unstable, most of all where that element is among its competing phases.", "r²SCAN can give a metal moments that are too large, or that the real one lacks, and can choose the wrong order."], "caution": "The crystal's structure or ground state is in some doubt; see the notes after the results.", "structure": {"cell": {"a": 9.965, "b": 3.994, "c": 9.594, "beta": 118.18}, "sites": [["Sc", "4i", 0.0031, 0, 0.3319], ["Sc", "4i", 0.1855, 0, 0.1109], ["Fe", "4i", 0.272, 0, 0.629], ["Ge", "4i", 0.4818, 0, 0.1236], ["Si", "4i", 0.3561, 0, 0.4345]], "relaxed_in": "r²SCAN", "starting_structure": "a calculated one from the Open Quantum Materials Database"}, "values": {"band_gap_eV": 0.0}, "ground_state": {"method": "r²SCAN", "program": "dft", "energy_above_hull_meV_per_atom": 12, "band_gap_eV": 0.0, "magnetic_order": "antiferromagnetic"}, "notes_on_the_results": {"notes": ["The remaining notes are on the crystal's structure and ground state.", "In its magnetic order, a distortion strains the crystal by up to 0.3% and shifts atoms by up to 0.02 Å, which is averaged out in the structure that is given."]}, "run_times": {"this_property": ["HSE06 single point with band energies (20 atoms, 56 k-points, bands at 15 k-points, spin-polarised): 1.9 min on 32 vCPUs (AMD EPYC).", "HSE06 single point (20 atoms, 56 k-points, spin-polarised): 84 s on 32 vCPUs (AMD EPYC).", "Together these used 1.7 vCPU-hours."]}}